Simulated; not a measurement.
{"formula": "Ba2Ca(BO3)2", "space_group": "C2/m", "property": "point defect", "of": {"defect": "Li on Ca's site"}, "method": {"name": "r²SCAN supercell at one k-point, searched from several starting structures in PBEsol, corrected for its size, and set against HSE06's band edges", "program": "VASP 6.6.1, with our DFT code for the band edges and the permittivity, and pydefect 0.10.1 for the correction", "known_error": "Twenty-four acceptors' levels were 0.26 eV from measured ones on average, and mostly too deep, and localised holes were up to 0.8 eV too deep; formation energies were 0.5 eV off for Schottky and Frenkel pairs, nearly all in halides, and a like calculation of neutral oxygen vacancies was 0.8 eV off."}, "notes": ["Charges from +1 to −1 were calculated, in a supercell of 66 atoms whose images lie 9.7 Å apart. There, at one mean-value k-point, away from Γ, VASP relaxed eight defect structures with PBEsol, and then, with r²SCAN, the best at each charge that the defect held. A relaxation stops, often at its first step in the second functional, once it is predicted to gain under 4 meV more in the first or 8 meV in the second, and that gain is counted. One that runs out of steps may have up to 50 meV left. The size correction (after Kumagai and Oba) uses a static permittivity of 10.9 to 13.0 by axis.", "The remaining notes are on the crystal's structure and ground state.", "The gap in r²SCAN is typically 20 to 30% too narrow, by our tests."], "caution": "Some of these results are doubtful; see the notes after them.", "values": {"host_band_gap_eV": 5.9, "stable_charges": [0, -1], "further_charges_may_be_stable": true, "transition_levels": [{"charges": "0/-1", "above_valence_band_eV": 1.34, "below_conduction_band_eV": 4.56, "kind": "hole localised at the defect"}], "formation_energy_with_fermi_level_at_valence_band_top_eV": {"0": 1.33, "-1": 2.67}, "formation_energy_with_fermi_level_in_mid_gap_eV": -0.28, "growth_for_these_energies": {"favours_the_defect": "most", "chemical_potentials_from_elements_at_0_K_eV": {"Li": -3.04, "Ca": -6.18}, "in_equilibrium_with": ["O₂ gas at 1000 K and 1 bar", "solid Ba₃(BO₃)₂ from our own calculations", "solid LiBa₂B₅O₁₀ from the Materials Project", "solid LiBaBO₃ from the Materials Project"]}, "unpaired_electrons": {"0": 1, "-1": 0}, "capture_of_a_carrier": {"charge_before": 0, "captures": "electron", "zero_phonon_line_eV": 4.56, "relaxation_energy_eV": 1.3, "mean_phonon_energy_meV": 76, "huang_rhys_factor": 17.1, "classical_barrier_to_nonradiative_capture_eV": 2.03, "emission_peak_if_radiative_eV": 3.25, "emission_width_at_300_K_eV": 0.78}}, "structure": {"cell": {"a": 9.674, "b": 5.446, "c": 6.64, "beta": 119.52}, "sites": [["Ba", "4i", 0.2115, 0, 0.6843], ["Ca", "2a", 0, 0, 0], ["B", "4i", 0.4371, 0, 0.2449], ["O", "4i", 0.2771, 0, 0.1763], ["O", "8j", 0.0176, 0.2805, 0.2733]], "relaxed_in": "r²SCAN", "starting_structure": "a measured one from the Crystallography Open Database"}, "ground_state": {"method": "r²SCAN", "program": "our DFT code", "energy_above_hull_meV_per_atom": 0, "magnetic_order": "none"}, "notes_on_the_results": {"notes": ["Aligned by the mean electrostatic potential, HSE06's valence-band top lies 0.82 eV below r²SCAN's, and its conduction-band bottom 0.34 eV above r²SCAN's, whose gap is 4.73 eV with the supercell's settings. Unless it is said below, a deep level stays put while those edges move, so its depth changes by that edge's shift.", "At the level (0/−1) the hole is localised on a single O (one with 1 B, 3 Ba and 1 Li neighbours). Its energy is taken from the orbital that it empties, in the distorted cell with that orbital filled, since r²SCAN would spread it out, and moves with the valence-band top from r²SCAN to HSE06. It isn't known whether the defect can turn positive, since no starting structure put a second hole into the first one's distortion.", "At a charge of −1, it has 6 O at 2.23 to 2.48 Å, where Ca had 6 O at 2.32 Å. At a charge of 0 the defect has the localised hole. 65% of its orbital is on one O, with 23% on another O nearby. The first O's bond to B, of 1.38 Å, hardly changes, its bond to Li, of 2.28 Å, lengthens by 0.56 Å, and its 3 bonds to Ba, of 2.79 to 2.90 Å, lengthen by between 0.05 and 0.24 Å. The O moves 0.24 Å relative to those neighbours.", "At a charge of 0 the defect can capture an electron from the conduction-band bottom, which frees 4.56 eV. The atoms then move, by 4.1 amu^½ Å in mass-weighted distance, and give 1.30 eV to phonons, so the emission peaks at 3.25 eV. Of that relaxation, 0.44 eV is the correction for the cell's size, mostly for the ions' polarisation beyond it. The motion and its forces are only those within the cell. By the forces that set off that motion, the phonons' mean energy is 76 meV, and so the Huang–Rhys factor is 17. That makes the band 0.74 eV wide at half its height in the cold, and 0.78 eV at 300 K. The two states' parabolas cross 2.0 eV up, which is the classical barrier to capture without light. Any error in HSE06's gap passes into these energies. Stiff modes rule the phonons' mean energy, so the Huang–Rhys factor is a lower bound. In our tests in GaN, this method's emission peaks were 0.15 to 0.9 eV too low.", "By this method a hole also traps itself in the perfect crystal, by 0.69 eV, so no more than the rest of its depth binds it to the defect.", "O₂ is taken as no richer than at 1000 K and 1 bar, and all else is at 0 K. With the Fermi level less than 3.23 eV below the conduction-band bottom its energy is below zero, so it would form until it had pushed the Fermi level back.", "Only the nearest neighbours are listed, so longer bonds may be left out. HSE06 often makes so wide a gap too narrow, by a few tenths of an eV or, in the widest, by over 2 eV, so levels may lie further from one edge or both than is given, and one just inside the true gap may be missed. The edges' error also passes into the formation energies of charged states, and of those with a shallow or localised carrier."]}, "run_times": {"this_property": ["Our DFT code, r²SCAN single point (11 atoms, 60 k-points): 13 s on 4 vCPUs (AMD EPYC).", "Our DFT code, HSE06 single point (11 atoms, 36 k-points): 19 s on 16 vCPUs (AMD EPYC).", "Our DFT code, r²SCAN single point with band energies (11 atoms, 135 k-points, bands at 4 k-points): 17 s on 4 vCPUs (AMD EPYC).", "Our DFT code, r²SCAN DFPT Γ-point phonons, permittivity and Born charges with their ground state (11 atoms, 60 k-points, further k-points of its own for the field's response): 18 s on 16 vCPUs (AMD EPYC).", "pydefect, finite-size charge corrections, 15 runs: 2 to 6 s each on 4 vCPUs (AMD EPYC), summing to 49 s.", "Its runs, timed or not, include those on the perfect crystal, and any on an element, but not those behind its hull of competing phases."]}}